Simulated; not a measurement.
{"material": "amorphous Si₇₇Y₁₈B₅ oxynitride with 43% N", "nominal_atomic_percent": {"B": 1.96, "N": 26.15, "O": 34.66, "Si": 30.18, "Y": 7.05}, "how_its_cells_were_made": "The learned potential PET-MAD-S 1.6 cooled 6 melts of about 100 atoms (starting temperature 3700 to 4300 K) at 100 to 120 K/ps, with its pressure corrected to DFT's, to 45% of their starting temperature, and then to 300 K in a few ps. VASP, in r²SCAN+rVV10 without spin, then relaxed each glass's atoms and volume at 0 K. Springs kept the hot anions from pairing. So fast a quench leaves more disorder than a real glass has, and the composition may really crystallise or unmix.", "cell": "Number 5 of 6. One cell's values scatter about the glass's.", "atoms_in_the_cell": {"B": 2, "N": 27, "O": 35, "Si": 31, "Y": 7}, "structure": {"method": "A learned potential's quench, last relaxed in r²SCAN+rVV10 by our DFT code.", "cubic_cell_side_angstrom": 10.781, "positions_angstrom": {"B": [[1.46, 0.51, 4.66], [1.23, 4.12, 2.91]], "N": [[10.38, 7.58, 7.63], [8.89, 6.47, 9.7], [8.02, 3.56, 1.17], [0.45, 3.37, 7.34], [0.76, 7.29, 10.45], [9.78, 10.02, 6.21], [8.08, 8.99, 10.77], [7.84, 1.4, 6.54], [1.12, 5.67, 8.78], [6.43, 2.54, 4.75], [9.39, 6.4, 5.28], [4.38, 4.9, 4.52], [3.6, 6.79, 10.43], [1.39, 0.56, 3.26], [6.61, 1.28, 2.15], [10.7, 3.81, 2.23], [4.82, 9.34, 4.58], [8.85, 2.02, 3.56], [7.47, 10.3, 4.2], [6.8, 6.02, 0.22], [5.4, 2.72, 7.65], [5.25, 0.46, 5.99], [1.81, 4.59, 0.37], [5.99, 7.66, 9.33], [7.74, 3.82, 9.09], [4.94, 4.62, 9.51], [4.1, 1.31, 3.61]], "O": [[8.68, 10.61, 8.57], [0.57, 0.97, 8.17], [3.29, 7.33, 3.9], [5.19, 3.35, 2.23], [6.21, 10.36, 9.3], [10.55, 8.98, 1.54], [2.34, 8.5, 1.42], [4.12, 9.4, 7.92], [4.87, 8.26, 1.88], [2.22, 3.17, 3.05], [8.84, 3.71, 5.71], [2.67, 1.51, 1.15], [0.19, 2.26, 10.73], [8.93, 10.6, 2.02], [4.0, 5.62, 2.02], [5.89, 2.44, 10.46], [1.28, 5.76, 6.19], [3.31, 2.21, 9.35], [6.86, 5.42, 5.69], [5.93, 7.03, 3.98], [8.4, 7.96, 2.55], [3.04, 4.27, 7.48], [2.53, 10.5, 5.22], [1.64, 5.35, 3.35], [0.74, 1.32, 5.48], [8.24, 4.75, 3.48], [7.2, 9.43, 6.58], [1.1, 10.09, 10.54], [0.59, 8.16, 5.46], [9.91, 4.38, 10.35], [8.06, 1.06, 10.65], [1.58, 9.38, 7.55], [4.73, 6.93, 6.44], [4.11, 9.42, 10.43], [2.8, 1.76, 6.98]], "Si": [[6.1, 1.87, 6.35], [3.68, 2.84, 7.9], [1.0, 8.67, 0.53], [8.35, 5.14, 5.12], [1.46, 4.7, 7.45], [0.34, 3.8, 0.51], [0.15, 9.05, 6.91], [1.97, 6.02, 10.25], [5.56, 2.17, 3.27], [9.02, 3.52, 2.6], [10.76, 6.74, 6.13], [8.15, 2.37, 5.1], [5.35, 5.95, 5.35], [1.12, 1.89, 6.95], [6.27, 10.01, 5.33], [7.1, 2.15, 0.74], [5.22, 6.18, 9.96], [10.54, 6.76, 9.12], [3.75, 8.18, 0.68], [8.27, 4.88, 10.34], [5.14, 9.14, 9.12], [7.71, 10.44, 9.87], [8.41, 10.58, 6.94], [8.89, 9.01, 1.49], [4.06, 0.13, 4.82], [4.72, 8.04, 3.49], [2.63, 1.6, 2.75], [6.11, 3.48, 9.09], [3.29, 5.63, 3.48], [7.52, 7.4, 10.16], [7.9, 0.62, 3.04]], "Y": [[9.7, 2.52, 8.83], [3.74, 3.41, 0.45], [8.97, 8.53, 4.58], [2.48, 0.07, 8.99], [3.1, 8.26, 6.23], [0.3, 0.65, 1.36], [6.17, 5.3, 2.38]]}}, "density": {"method": "The volume that VASP's r²SCAN+rVV10 gave after the learned potential's quench.", "known_error": "It was 4% from the measured density (root mean square) in 45 oxide glasses and dense films.", "g_per_cm3": 3.25}, "thermal_conductivity": {"method": "Calculated by the harmonic theory of Allen and Feldman, in r²SCAN+rVV10 without spin, by our plane-wave PAW DFT code. That relaxed the cell's atoms again at its volume, to 0.003 eV/Å, and found its force constants by perturbation theory, at 500 eV and Γ. They were interpolated to 4×4×4 wavevectors, with the long-ranged forces of the Born charges. A mode's diffusivity sums its couplings to the others by the heat flux, and we gave that sum's delta function a Gaussian's standard deviation of 1.6 meV, which is four spacings of the lower half of the modes. The modes have Bose–Einstein statistics, and the structure is frozen at every temperature. Anharmonicity, the long free paths of sound waves, any electrons' heat and a film's interfaces are left out.", "known_error": "It usually reads low, and it failed its check on films. For about 55 bulk oxide glasses at room temperature, it gave a median 0.8 of the measured value, and 0.65 to 1.1 for eight in ten. About a quarter of those were measured as diffusivities, which we multiplied by our own heat capacities. For 19 oxide and nitride films the median was 0.8 too, but that range was 0.5 to 1.6, and it predicted the changes between one laboratory's films no better than assuming none. In–Zn and In–Ga–Zn oxides read 0.45 to 0.75, and no oxide of Hf or Zr could be checked. Other temperatures are nearly unchecked, and the cold values can be much lower still, as Si₃N₄'s was at 100 K.", "at_300_k_w_per_m_k": 0.908, "along_x_y_and_z_at_300_k_w_per_m_k": [0.997, 0.927, 0.801], "by_temperature_w_per_m_k": {"100 K": 0.389, "150 K": 0.579, "200 K": 0.721, "250 K": 0.827, "300 K": 0.908, "400 K": 1.02, "500 K": 1.09, "600 K": 1.13}}, "dielectric_response": {"method": "Perturbation theory in r²SCAN+rVV10 by our DFT code, on a shifted 2×2×2 mesh, with the ions' part from the harmonic modes at Γ. One soft mode can dominate that part in a cell.", "known_error": "These weren't themselves checked against measurements. In 356 oxide cells both constants were a median 2% above those of a method in VASP, whose static constant erred by about 25% against measured oxides. That one was 1.6 to 1.8 times too high for five of nine films with much La or Zr, and only 0.4 to 0.6 of the four highest measured constants, those of Nb₂O₅, SrTa₂O₆, LaLuO₃ and a bismuth borate.", "electronic_dielectric_constant": 3.32, "static_dielectric_constant": 9.12, "mean_born_charges_e": {"B": 2.41, "N": -2.27, "O": -1.92, "Si": 3.15, "Y": 3.72}}, "run_times": ["r²SCAN+rVV10 relaxation, perturbation theory with a field and Allen–Feldman sums in our DFT code (102 atoms): 334 s on 16 vCPUs (AMD EPYC)."]}